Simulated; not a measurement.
{"formula": "Cs2NaSmBr6", "space_group": "Fm-3m", "property": "refractive index and optical absorption", "method": {"name": "r²SCAN+rVV10 by independent particles, moved to HSE06's gap, without excitons, local fields, phonons or spin–orbit coupling", "program": "our DFT code", "known_error": "We have no test with 4f electrons held in the core, and in our tests on 54 other crystals with direct gaps over 1.2 eV, it missed the refractive index measured below the gap by 3% on average."}, "notes": ["The 4f electrons of Sm are held in the core, so every transition from or to them is missing, and the real crystal can absorb light below these onsets.", "The onsets rest on HSE06's gap, which is too narrow in such halides, and leave out excitons, which lower a real edge and so take back part of that error. In our tests on five, that gap lay from 1.5 eV under the measured edge of absorption to 0.3 above it.", "The remaining notes are on the crystal's structure and ground state.", "Sm is calculated as trivalent, with its 4f electrons held in the core, so their moment and levels are left out. Its PAW file is pslibrary's, regenerated with an added f projector that was set by agreement with VASP.", "Sm's empty 4f level may really lie below the conduction band, and narrow the gap.", "The gap in r²SCAN+rVV10 is usually too narrow, unless a real 4f level lies inside it."], "values": {"refractive_index_at_long_wavelengths": 1.76, "electronic_permittivity": 3.09, "refractive_index_at_589_nm": 1.79, "abbe_number": 32, "onset_of_direct_absorption_at_1_per_μm_eV": 5.52, "onset_above_band_gap_eV": 0.16, "onset_of_direct_absorption_at_10_per_μm_eV": 5.68, "direct_absorption_at_589_nm_per_μm": 0, "efficiency_of_an_ideal_solar_cell_0.5_μm_thick_by_direct_absorption_percent": 0.0}, "structure": {"cell": {"a": 11.309}, "sites": [["Cs", "8c", 0.25, 0.25, 0.25], ["Na", "4a", 0, 0, 0], ["Sm", "4b", 0.5, 0.5, 0.5], ["Br", "24e", 0.2507, 0, 0]], "relaxed_in": "r²SCAN+rVV10", "starting_structure": "a calculated one from the Open Quantum Materials Database"}, "ground_state": {"method": "r²SCAN+rVV10", "program": "our DFT code", "energy_above_hull_meV_per_atom": 0, "magnetic_order_without_4f_moments": "none"}, "notes_on_the_results": {"notes": ["Every transition is moved up by 0.73 eV, which makes the least direct gap 5.37 eV, as in HSE06. That is also its band gap.", "The transition across r²SCAN+rVV10's least direct gap, at Γ, is forbidden or nearly so: its Kane energy 2|p|²/m is under 0.01 eV. The first transition at that point whose mean Kane energy is 1 eV or more lies 0.22 eV higher.", "Up to 12 eV, the mean ε₂, smoothed by 0.1 eV, has peaks of 4.4 at 6.0 eV and 5.6 at 8.4 eV."]}, "run_times": {"this_property": ["Our DFT code, HSE06 single point with band energies (10 atoms, 16 k-points, bands at 2 k-points): 27 s on 16 vCPUs (Intel Xeon).", "Our DFT code, r²SCAN+rVV10 single point with independent-particle optics (10 atoms, 4×4×4 k-mesh, 107 bands, k·p interpolation between the k-points): 45 s on 4 vCPUs (Intel Xeon).", "Our DFT code, r²SCAN+rVV10 single point with independent-particle optics (10 atoms, 4×4×4 k-mesh, 1 k-point for the optics, 38 empty bands): 35 s on 4 vCPUs (Intel Xeon).", "Together these used 13 vCPU-minutes."]}}